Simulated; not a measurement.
{"material": "amorphous SiO₂/largely crystalline HfO₂ with an oxide layer of 75% Yb and 25% Ti", "family": "dipole layers between amorphous silica and largely crystalline hafnia", "design": {"dopant": "Ti", "codopant": "Yb", "share": 75}, "added_cations_1e14_per_cm2": {"Ti": 1.81, "Yb": 5.44}, "method": "Learned potentials made this structure. NEP89 quenched the two films, and PET-MAD relaxed them, and then, with every mass set to 25 u, melted the middle of the stack at 5000 K, held it at 3200 K for 4.5 ps, cooled it to 1400 K in 9 ps and then to 100 K, and relaxed it. r²SCAN in VASP at 420 eV (PAW, Γ point, dipole correction) then relaxed it for up to 12 steps, towards 0.12 eV/Å. Atoms tagged 0 stayed where the potentials put them, and those tagged 2 moved as one body. A threshold shift is the vacuum step of a blank, which is the same stack with a layer of HfO₂, less this stack's. The learned potential is poor for open 4f shells, so it melted Lu in place of Yb, and only the DFT relaxation tells the two apart. There Yb is trivalent, with its 4f electrons held in the core, so their levels are left out of the gap. Our DFT code has no PAW file of Eu, Gd or Yb with 4f in the core, so VASP calculated these cells. The undoped ones are our DFT code's.", "check_against_measurements": "This method missed its check: for six elements, differences between mean shifts were 0.32 V off, where 0.25 was allowed and predicting no change gives 0.44. That supports a large change's direction, and not its size. The other quantities are unchecked. Measured with Ti alone, in other stacks: about +0.25 V for 1 nm of its oxide (Maeng et al., Applied Physics Letters 96, 082905, 2010). No measured shift was compared for Yb.", "limits": "There is no silicon channel, gate metal or fixed charge, and the layer was put at the interface by hand. The potentials have no explicit long-range electrostatics. PET-MAD's energies favour large dipoles more than r²SCAN's do, so it probably exaggerates differences between layers. The slab's free faces can set its gap. The melt's height is fixed by an assumed volume for each oxide, which the added thickness mostly repeats.", "note": "This is one small glass. Its step scatters from glass to glass by 0.6 to 1.2 V, depending on the layer, so only the mean of many is a prediction. A state's shares are of its weight inside VASP's PAW spheres, and another division would give other shares.", "zero_of_the_shifts": "The blank only adds HfO₂ to HfO₂, which should shift nothing, yet its vacuum step lies 0.26 ± 0.05 V from that of the stack with no layer, for an unknown cause. So the zero of these shifts is unsure by about that much, and those from the blank were mostly more negative than the measured ones. This layer's mean shift is negative from the blank and positive from the stack with no layer, so the calculation doesn't show which way it moves a threshold.", "threshold_shift_of_all_cells_V": {"mean": -0.137, "standard_error": 0.068, "cells": 126, "mean_from_the_stack_with_no_layer": 0.123}, "r2SCAN": {"vacuum_step_hafnia_less_silica_eV": -1.757, "slab_gap_eV": 3.188, "highest_filled_state_shares": {"Si": 0.0, "O": 0.93, "Hf": 0.01, "Yb": 0.06, "Ti": 0.0}, "lowest_empty_state_shares": {"Si": 0.01, "O": 0.07, "Hf": 0.03, "Yb": 0.01, "Ti": 0.88}, "threshold_shift_V": -0.265, "largest_force_left_eV_per_angstrom": 0.15, "dopants": {"Ti": {"effective_coordination_number": 4.31, "oxygen_bond_angstrom": 1.887, "share_of_its_oxygens_on_Si": 0.33, "share_of_its_oxygens_on_Hf": 0.56}, "Yb": {"effective_coordination_number": 5.1, "oxygen_bond_angstrom": 2.195, "share_of_its_oxygens_on_Si": 0.58, "share_of_its_oxygens_on_Hf": 0.38}}, "Si_O_Si_bridges": 39, "oxygens_on_one_Si": 17, "O_O_bonds": 0}, "structure_from_the_learned_potentials": {"cell_angstrom": [10.5, 10.5, 29.0], "elements": "Si O Si O Si O Si Si O O O Si O Si O O O Si O O O O Si O Si O O O O Si O O O O O O Si Si Si Si Si O O O O O Si O O O O O O O O O Si O O O Si Si O O O Si O Si O O Si Si O O Hf Hf O O Hf O Hf O O O O Hf Hf O Hf O Hf O O Hf O O O O O Hf O Hf O O O O Hf O O O O Hf O O Hf O O Hf Hf O O Hf O Hf Hf O Hf O O O Hf O O O Hf O O O O O O Hf Hf O Yb O O O Ti O O O Yb Yb O Yb O Yb Yb O Ti O O O O", "tags": "010100001111110111111101100110010010111010000111100000100001010011010010121221122121122112221112211121211111221211112211122212121221221222121222111111111111111111111", "positions_angstrom": [[3.743, 9.258, 7.317], [2.53, 4.703, 15.896], [0.996, 9.025, 6.475], [4.362, 10.49, 11.79], [5.669, 6.847, 7.483], [3.729, 0.395, 7.53], [1.188, 6.043, 6.156], [9.689, 3.949, 5.924], [8.685, 0.329, 10.58], [9.656, 9.221, 12.238], [7.487, 6.064, 11.127], [8.705, 1.358, 9.36], [1.416, 7.268, 10.16], [10.051, 3.395, 10.99], [6.398, 7.084, 8.908], [5.504, 7.556, 15.743], [9.164, 3.287, 15.173], [4.571, 7.246, 14.488], [0.024, 6.222, 12.229], [6.93, 9.524, 12.171], [2.976, 7.071, 15.079], [8.857, 2.781, 10.082], [3.985, 4.706, 6.277], [5.646, 0.5, 13.966], [9.995, 5.106, 13.263], [5.349, 4.508, 5.351], [6.988, 3.467, 7.185], [3.022, 2.695, 10.606], [1.156, 0.219, 13.081], [10.188, 5.199, 8.59], [9.614, 4.097, 7.552], [0.221, 4.493, 9.966], [8.946, 6.193, 8.875], [3.477, 3.138, 6.516], [1.606, 8.17, 12.584], [4.702, 2.614, 8.597], [2.053, 6.239, 16.156], [8.317, 9.444, 11.323], [4.341, 3.239, 10.005], [4.295, 1.884, 7.213], [5.433, 9.849, 12.8], [2.595, 9.152, 6.168], [4.532, 5.652, 7.528], [8.241, 4.316, 5.219], [0.747, 9.041, 8.086], [0.525, 2.349, 11.728], [1.476, 6.768, 11.74], [8.267, 8.358, 10.152], [8.878, 5.775, 14.256], [8.18, 1.117, 6.181], [0.695, 7.567, 5.809], [9.844, 1.242, 8.19], [0.072, 10.287, 5.987], [0.232, 5.026, 5.338], [1.379, 9.801, 10.586], [2.716, 5.594, 5.752], [6.854, 4.629, 6.034], [5.634, 1.477, 6.4], [7.288, 1.22, 8.592], [0.408, 6.13, 15.892], [9.772, 1.103, 6.539], [5.597, 2.138, 14.001], [5.046, 8.304, 6.98], [3.22, 8.6, 8.71], [5.249, 4.263, 10.714], [7.765, 6.86, 9.789], [6.85, 6.189, 6.543], [1.697, 8.676, 9.387], [0.929, 5.877, 7.767], [10.278, 2.436, 5.74], [0.766, 9.472, 12.138], [7.044, 1.832, 7.096], [4.796, 8.473, 13.438], [3.15, 3.06, 21.768], [1.594, 0.953, 17.189], [1.901, 6.552, 23.355], [6.004, 4.807, 23.778], [5.426, 10.19, 18.843], [3.429, 9.935, 19.494], [0.755, 4.803, 23.781], [1.902, 3.055, 23.354], [3.942, 1.393, 20.118], [8.4, 3.054, 21.769], [4.271, 3.169, 18.011], [3.99, 2.57, 13.612], [9.813, 8.303, 22.25], [7.152, 3.055, 23.355], [4.495, 8.273, 20.269], [2.983, 3.18, 19.572], [0.757, 8.303, 23.775], [4.564, 8.307, 22.25], [5.679, 10.056, 21.965], [1.991, 5.082, 19.762], [5.687, 4.505, 18.363], [8.93, 0.552, 14.957], [0.757, 1.305, 23.778], [8.398, 6.558, 21.768], [9.775, 1.344, 20.138], [8.576, 8.022, 15.916], [5.565, 8.352, 17.539], [3.198, 4.808, 23.727], [8.155, 6.497, 19.668], [0.427, 6.551, 21.965], [3.661, 8.484, 17.998], [1.627, 0.281, 19.228], [1.092, 1.886, 15.493], [7.035, 10.099, 19.984], [9.678, 8.121, 20.127], [0.429, 3.055, 21.964], [3.148, 10.054, 21.767], [2.025, 6.53, 17.746], [9.814, 4.803, 22.252], [7.044, 1.494, 20.17], [7.209, 4.723, 19.662], [8.571, 9.932, 16.436], [3.442, 0.467, 17.249], [8.449, 1.308, 23.726], [1.9, 10.053, 23.352], [10.318, 10.006, 19.396], [6.571, 10.005, 16.629], [6.986, 8.006, 19.1], [9.814, 1.306, 22.251], [6.006, 1.305, 23.78], [7.15, 6.556, 23.354], [8.383, 2.877, 19.569], [3.199, 8.305, 23.725], [3.464, 6.733, 19.415], [3.198, 1.307, 23.72], [6.889, 2.755, 17.989], [8.446, 4.806, 23.723], [4.564, 4.806, 22.251], [9.72, 5.003, 20.169], [8.449, 8.306, 23.727], [8.398, 10.057, 21.769], [0.594, 6.451, 19.384], [5.678, 3.056, 21.966], [3.149, 6.556, 21.768], [6.007, 8.308, 23.777], [9.446, 6.464, 18.073], [0.425, 10.054, 21.965], [9.29, 3.193, 17.712], [4.566, 1.305, 22.249], [7.152, 10.055, 23.356], [5.678, 6.557, 21.963], [10.196, 1.824, 13.824], [7.47, 5.11, 16.666], [8.436, 10.221, 18.583], [2.597, 5.707, 12.094], [7.861, 3.352, 16.371], [0.056, 10.065, 17.345], [4.909, 5.794, 13.78], [6.084, 2.509, 15.559], [2.999, 4.548, 13.767], [2.781, 1.287, 12.112], [1.58, 2.74, 18.105], [0.545, 3.751, 16.333], [1.797, 8.023, 19.814], [5.371, 1.291, 17.272], [6.394, 4.898, 12.362], [4.457, 4.751, 20.041], [9.004, 6.354, 16.039], [0.734, 4.247, 13.936], [9.213, 4.02, 12.296], [6.58, 2.943, 13.047], [5.042, 6.342, 18.086]]}, "structure_after_r2SCAN": {"cell_angstrom": [10.5, 10.5, 29.0], "elements": "Si O Si O Si O Si Si O O O Si O Si O O O Si O O O O Si O Si O O O O Si O O O O O O Si Si Si Si Si O O O O O Si O O O O O O O O O Si O O O Si Si O O O Si O Si O O Si Si O O Hf Hf O O Hf O Hf O O O O Hf Hf O Hf O Hf O O Hf O O O O O Hf O Hf O O O O Hf O O O O Hf O O Hf O O Hf Hf O O Hf O Hf Hf O Hf O O O Hf O O O Hf O O O O O O Hf Hf O Yb O O O Ti O O O Yb Yb O Yb O Yb Yb O Ti O O O O", "tags": "010100001111110111111101100110010010111010000111100000100001010011010010121221122121122112221112211121211111221211112211122212121221221222121222111111111111111111111", "positions_angstrom": [[3.743, 9.258, 7.317], [2.717, 4.686, 15.528], [0.996, 9.025, 6.475], [4.486, 10.451, 11.571], [5.669, 6.847, 7.483], [3.729, 0.395, 7.53], [1.188, 6.043, 6.156], [9.689, 3.949, 5.924], [8.788, 0.414, 10.598], [9.764, 9.165, 12.096], [7.606, 6.335, 11.174], [8.706, 1.388, 9.341], [1.388, 7.295, 10.104], [10.112, 3.357, 10.855], [6.398, 7.084, 8.908], [5.747, 7.483, 15.417], [9.402, 3.32, 14.93], [4.755, 7.16, 14.202], [0.14, 6.204, 12.142], [7.044, 9.471, 12.0], [3.186, 7.105, 14.818], [8.848, 2.846, 9.985], [3.985, 4.706, 6.277], [5.752, 0.378, 13.785], [10.13, 5.051, 13.124], [5.349, 4.508, 5.351], [6.988, 3.467, 7.185], [3.375, 2.965, 10.853], [1.278, 0.204, 12.988], [10.188, 5.199, 8.59], [9.614, 4.097, 7.552], [0.302, 4.487, 9.913], [8.946, 6.193, 8.875], [3.477, 3.138, 6.516], [1.709, 8.156, 12.52], [4.702, 2.614, 8.597], [2.241, 6.221, 15.803], [8.43, 9.453, 11.185], [4.628, 3.354, 10.005], [4.295, 1.884, 7.213], [5.543, 9.773, 12.582], [2.595, 9.152, 6.168], [4.532, 5.652, 7.528], [8.241, 4.316, 5.219], [0.747, 9.041, 8.086], [0.606, 2.273, 11.494], [1.575, 6.769, 11.651], [8.358, 8.488, 9.908], [8.93, 5.687, 14.041], [8.18, 1.117, 6.181], [0.695, 7.567, 5.809], [9.844, 1.242, 8.19], [0.072, 10.287, 5.987], [0.232, 5.026, 5.338], [1.501, 9.841, 10.545], [2.716, 5.594, 5.752], [6.854, 4.629, 6.034], [5.634, 1.477, 6.4], [7.288, 1.22, 8.592], [0.596, 6.13, 15.505], [9.772, 1.103, 6.539], [5.703, 2.016, 13.769], [5.046, 8.304, 6.98], [3.22, 8.6, 8.71], [5.708, 4.327, 10.514], [7.806, 6.965, 9.738], [6.85, 6.189, 6.543], [1.714, 8.686, 9.355], [0.929, 5.877, 7.767], [10.278, 2.436, 5.74], [0.863, 9.448, 12.073], [7.044, 1.832, 7.096], [4.915, 8.37, 13.135], [3.421, 3.012, 21.403], [1.815, 0.882, 16.89], [2.172, 6.503, 22.989], [6.276, 4.758, 23.413], [5.662, 10.112, 18.515], [3.655, 9.855, 19.122], [1.026, 4.754, 23.416], [2.173, 3.006, 22.989], [4.186, 1.342, 19.736], [8.671, 3.005, 21.403], [4.525, 3.159, 17.647], [4.086, 2.386, 13.496], [10.084, 8.254, 21.885], [7.423, 3.006, 22.99], [4.771, 8.211, 19.916], [3.267, 3.141, 19.215], [1.028, 8.254, 23.409], [4.835, 8.258, 21.885], [5.95, 10.007, 21.6], [2.275, 5.033, 19.419], [5.968, 4.46, 18.009], [9.052, 0.639, 14.77], [1.028, 1.256, 23.412], [8.67, 6.509, 21.402], [10.016, 1.3, 19.799], [8.748, 7.983, 15.672], [5.819, 8.285, 17.202], [3.469, 4.759, 23.361], [8.421, 6.421, 19.33], [0.698, 6.502, 21.6], [3.911, 8.395, 17.659], [1.845, 0.189, 18.895], [1.267, 1.862, 15.256], [7.245, 10.013, 19.66], [9.946, 8.065, 19.766], [0.7, 3.006, 21.599], [3.419, 10.005, 21.401], [2.215, 6.46, 17.406], [10.085, 4.754, 21.886], [7.27, 1.395, 19.905], [7.48, 4.658, 19.331], [8.76, 9.9, 16.164], [3.652, 0.374, 16.974], [8.72, 1.259, 23.361], [2.171, 10.004, 22.986], [10.527, 9.966, 19.06], [6.786, 9.944, 16.327], [7.278, 7.938, 18.742], [10.085, 1.256, 21.885], [6.277, 1.256, 23.414], [7.421, 6.507, 22.988], [8.582, 2.78, 19.252], [3.47, 8.256, 23.36], [3.74, 6.669, 19.071], [3.469, 1.258, 23.354], [7.106, 2.642, 17.726], [8.717, 4.757, 23.358], [4.835, 4.757, 21.886], [10.004, 4.991, 19.836], [8.72, 8.257, 23.361], [8.669, 10.008, 21.404], [0.878, 6.398, 19.056], [5.949, 3.006, 21.601], [3.42, 6.506, 21.402], [6.278, 8.259, 23.412], [9.708, 6.363, 17.736], [0.696, 10.005, 21.599], [9.509, 3.113, 17.432], [4.837, 1.256, 21.884], [7.423, 10.006, 22.99], [5.949, 6.508, 21.598], [10.361, 1.819, 13.623], [7.62, 5.005, 16.444], [8.649, 10.206, 18.267], [2.739, 5.74, 11.903], [8.071, 3.242, 16.098], [0.264, 10.017, 17.024], [5.073, 5.674, 13.546], [6.296, 2.44, 15.286], [3.186, 4.403, 13.406], [2.876, 1.188, 11.856], [1.841, 2.672, 17.803], [0.782, 3.713, 16.098], [2.091, 7.949, 19.483], [5.573, 1.231, 16.983], [6.79, 4.862, 12.308], [4.738, 4.695, 19.702], [9.193, 6.306, 15.804], [0.898, 4.152, 13.67], [9.289, 3.991, 12.162], [6.62, 2.798, 12.734], [5.323, 6.294, 17.773]]}, "run_times": ["melt and quench of 2 cells with the learned potential PET-MAD, 64 runs (165 atoms): 2,220 to 6,643 s each on 4 vCPUs (AMD EPYC, Intel Xeon).", "r²SCAN relaxation in VASP, 127 runs (165 atoms): 1,233 to 15,288 s each on 16 vCPUs (AMD EPYC, Intel Xeon).", "HSE06 single point in VASP, 4 runs (165 atoms): 1,239 to 1,842 s each on 16 vCPUs (AMD EPYC, Intel Xeon)."]}